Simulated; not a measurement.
{"formula": "CaCo2C2", "space_group": "I4/mmm", "property": "plasma frequency and Fermi velocity", "method": {"name": "r²SCAN", "program": "The DFT code and BoltzTraP2 26.3.1", "known_error": "In our tests on 28 metals, its plasma frequencies missed the measured ones by 13% in the median and were mostly too high, most of all in the magnets Fe and FeSn, at 1.7 and 2.6 times the measured."}, "notes": ["BoltzTraP2 interpolated the bands from 338 irreducible k-points. The sums over the Fermi surface are at 300 K, without spin–orbit coupling. The plasma frequency is Drude's, unscreened. All electrons are taken to have one mean free path λ, which isn't calculated. Correlations that make electrons heavier are left out.", "The remaining notes are on the crystal's structure and ground state.", "r²SCAN puts the magnetic metals Cr, Fe and Co too low in energy beside many of their compounds, so one that has been made can seem unstable, most of all where that element is among its competing phases."], "values": {"plasma_frequency_eV": 3.94, "rms_fermi_velocity_1e5_m_per_s": 5.5, "resistivity_times_mean_free_path_1e-16_ohm_m2": 17.6, "lowest_plasma_frequency_eV": 3.65, "highest_plasma_frequency_eV": 4.07, "resistivity_times_mean_free_path_along_best_axis_1e-16_ohm_m2": 17.3, "resistivity_times_mean_free_path_along_worst_axis_1e-16_ohm_m2": 18.4}, "structure": {"cell": {"a": 3.326, "c": 10.246}, "sites": [["Ca", "2a", 0, 0, 0], ["Co", "4d", 0, 0.5, 0.25], ["C", "4e", 0, 0, 0.3431]], "relaxed_in": "r²SCAN", "starting_structure": "a calculated one from the Alexandria database"}, "ground_state": {"method": "r²SCAN", "program": "dft", "energy_above_hull_meV_per_atom": 105, "magnetic_order": "none"}, "notes_on_the_results": {"notes": ["The plasma frequency is 4.07 eV in the ab plane and 3.65 along c, with a root mean square of 3.94. On their own k-mesh, these sums have 0.22 states per eV and atom at the Fermi level.", "The resistivity times λ is 17.3 × 10⁻¹⁶ Ω m² in the ab plane and 18.4 along c, with a harmonic mean of 17.6."]}, "run_times": {"this_property": ["r²SCAN single point with band energies, 3 runs (5 atoms, 800 k-points): from 10 s (bands at 320 k-points) to 17 s (bands at 338 k-points) on 4 vCPUs (AMD EPYC), summing to 38 s.", "BoltzTraP2, band interpolation and Boltzmann transport, 2 runs (5 atoms, 5 bands): 5 s (117 irreducible k-points) and 5 s (338 irreducible k-points) on 4 vCPUs (AMD EPYC).", "Together these used 3.2 vCPU-minutes."]}}